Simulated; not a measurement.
{"formula": "CsK2IrO4", "space_group": "I4/mmm", "property": "effective masses", "method": {"name": "r²SCAN without spin–orbit coupling or phonons, as the bare bands' conductivity masses, averaged over each edge's carriers at 300 K", "program": "The DFT code and BoltzTraP2 26.3.1", "known_error": "We have no test on magnets or on bands as narrow as its holes', whose masses depend strongly on the functional, and whose real carriers often hop as small polarons."}, "notes": ["A carrier's mass is the harmonic mean over directions.", "The distance to the next band is the least at one k-point, among the states within 0.1 eV of the edge.", "Spin–orbit coupling on its heavy atoms can change the masses markedly.", "The moments are held in their order, which a real crystal may have lost at 300 K. Another order, even of nearly the same energy, can halve or double a heavy mass.", "The remaining notes are on the crystal's structure and ground state.", "With spin–orbit coupling a gap in r²SCAN is usually too narrow, so it needn't be nearer the real one than the gap without.", "The magnetic orders were compared without spin–orbit coupling, which is strong on Ir, and can change which is lowest.", "r²SCAN can choose the wrong magnetic order, or give one to a crystal that really has none."], "caution": "Some of these results are doubtful; see the notes after them.", "structure": {"cell": {"a": 6.635, "c": 7.189}, "sites": [["Cs", "2a", 0, 0, 0], ["K", "4d", 0, 0.5, 0.25], ["Ir", "2b", 0, 0, 0.5], ["O", "8h", 0.3029, 0.3029, 0]], "relaxed_in": "r²SCAN", "starting_structure": "a calculated one from the Alexandria database"}, "values": {"electron_mass_mₑ": 1.8, "electron_masses_by_direction_mₑ": {"in the ab plane": 1.3, "along c": 8.8}, "electron_density_of_states_mass_mₑ": 2.0, "effective_density_of_conduction_states_at_300_K_per_cm3": 7.2e+19, "distance_to_the_next_conduction_band_of_its_spin_eV": 0.43, "hole_mass_mₑ": 13, "hole_masses_by_direction_mₑ": {"in the ab plane": 9.7, "along c": 46}, "hole_density_of_states_mass_mₑ": 24, "effective_density_of_valence_states_at_300_K_per_cm3": 2.9e+21, "distance_to_the_next_valence_band_of_its_spin_eV": 0.0}, "ground_state": {"method": "r²SCAN", "program": "dft", "energy_above_hull_meV_per_atom": 55, "magnetic_order": "antiferromagnetic"}, "notes_on_the_results": {"notes": ["Two bands of one spin meet at the valence top, to within 5 meV.", "The gap of these bands, 0.44 eV, is well under HSE06's, 1.64, but HSE06 can overstate the gaps of such compounds, so either may be the nearer.", "The real crystal may be a metal, without these band edges.", "The magnetic cell is twice as large as the crystal's primitive cell. That folds the bands, so the next band can be the same one, brought from another wavevector.", "The remaining notes are on the crystal's structure and ground state.", "Without a U, the gap in r²SCAN of a compound with moments on an open d shell can be several times too narrow."]}, "run_times": {"this_property": ["r²SCAN single point with band energies, 5 runs (16 atoms, 128 k-points, spin-polarised): from 13 s (bands at 30 k-points) to 60 s (bands at 320 k-points) on 16 vCPUs (Intel Xeon), summing to 2.7 min.", "BoltzTraP2, band interpolation and Boltzmann transport (16 atoms, 6 bands, 189 irreducible k-points): 6 s on 4 vCPUs (Intel Xeon).", "Together these used 43 vCPU-minutes."]}}